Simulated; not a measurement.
{"formula": "Ti3Mo3Ga2", "space_group": "R32", "property": "magnetic ordering temperature, exchange couplings and magnons", "method": {"name": "r²SCAN linear response, with a classical Monte Carlo", "program": "The DFT code and UppASD 6.0.2"}, "notes": ["The spins are turned slightly, with all the electrons free to relax, and the energy is mapped on E = −Σ J e·e over pairs of unit vectors, so a positive J favours parallel spins.", "The Curie–Weiss temperature is much rougher than an ordering temperature, and can have the wrong sign where couplings compete.", "A coupling's neighbours are the number of such pairs that an atom of its first site has, on average."], "caution": "Some of these results are doubtful; see the notes after them.", "values": {"curie_temperature_K": 28, "mean_field_temperature_K": 37, "curie_weiss_temperature_K": 37, "model_keeps_the_order": true, "magnon_bandwidth_meV": 164, "spin_wave_stiffness_meV_Å2": 260, "exchange_stiffness_pJ_per_m": 0.44, "mean_spins_with_what_they_induce_μB": {"Ti": 0.17}, "chief_couplings": [{"pair": "Ti–Ti", "distance_Å": 2.98, "neighbours": 2, "J_meV": 0.97}, {"pair": "Ti–Ti", "distance_Å": 3.23, "neighbours": 2, "J_meV": 1.68}, {"pair": "Ti–Ti", "distance_Å": 4.56, "neighbours": 4, "J_meV": 0.19}, {"pair": "Ti–Ti", "distance_Å": 4.7, "neighbours": 4, "J_meV": 0.52}, {"pair": "Ti–Ti", "distance_Å": 4.98, "neighbours": 4, "J_meV": 0.22}, {"pair": "Ti–Ti", "distance_Å": 4.98, "neighbours": 2, "J_meV": -0.11}, {"pair": "Ti–Ti", "distance_Å": 5.7, "neighbours": 2, "J_meV": 0.16}]}, "structure": {"cell": {"a": 7.067, "c": 8.584}, "sites": [["Ti", "9d", 0.7358, 0, 0], ["Mo", "9e", 0.2491, 0, 0.5], ["Ga", "6c", 0, 0, 0.2489]], "relaxed_in": "r²SCAN", "starting_structure": "a calculated one from the Open Quantum Materials Database"}, "ground_state": {"method": "r²SCAN", "program": "dft", "energy_above_hull_meV_per_atom": 66, "magnetic_order": "ferromagnetic", "kind_of_order_is_decided_in_this_method": false}, "notes_on_the_results": {"notes": ["No d or f shell in it has a moment of over 0.25 μB, so the model takes the atoms with the largest moments for its spins. Such moments needn't act as rigid spins, so its temperatures may be far off.", "In this calculation it is a metal.", "All of one atom's couplings add up to: Ti +9.55 meV. The model fades them out between 12 and 24 Å, and each sum is of the faded ones, though the chief couplings are given whole.", "In the model this order is stable against every small turn, so no spiral, canting or other order lies lower.", "Moments this small change their size as they turn, which the model leaves out, so the temperatures may be wrong by a factor of two or more.", "The magnons are from linear spin-wave theory without anisotropy. The higher magnons would be broadened by the electrons' spin flips. The model holds these small moments at a fixed size, so its magnons may be far off.", "The response is on a k-mesh of 686 points, with a smearing of 0.1 eV.", "A metal's distant couplings converge slowly. In our test on 142 metals of up to 16 atoms, by the force theorem, a k-mesh 1.5 times as fine, with the couplings faded out by 36 Å, changed the mean-field temperature by a median 1%. It changed those stiffnesses and magnon speeds that we would give as values by a median 3%, and one in ten by over 14%, and it reversed the order's stability against small turns in 9 of the metals.", "The remaining notes are on the crystal's structure and ground state.", "The magnetic order is undecided, since the lowest states are too close to rank with confidence. DFT often gives a metal weak moments that the real one lacks, so this one's may not be real."]}, "run_times": {"this_property": ["r²SCAN single point (8 atoms, 128 k-points, spin-polarised, light settings): 17 s on 4 vCPUs (Intel Xeon).", "r²SCAN single point with exchange couplings (8 atoms, 686 k-points, spin-polarised): 29 min on 8 vCPUs (Intel Xeon).", "UppASD, classical Heisenberg Monte Carlo temperature scan with the model's ground state and spin waves (3 spins and 2,103 couplings per cell, supercells of some thousands of spins): 6.8 min on 2 vCPUs (AMD EPYC).", "Together these used 4.1 vCPU-hours."]}}